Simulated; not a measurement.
{"formula": "C12H8MnN6O5", "space_group": "P-1", "property": "magnetic ground state among collinear orders", "method": {"name": "r²SCAN+rVV10", "program": "dft", "known_error": "On insulators without a U in our tests, it told rightly whether a magnet has a net moment or is an antiferromagnet in 124 of 135, missed measured ordered moments by 0.4 μB on average, and gave an order to 9 of 22 that really have none. Its competing phases and elements may have used one too. Put on one zero, their energies agreed within 0.13 meV per atom in nine of ten, but about one magnetic run in fifty ended in another state."}, "notes": ["The moments are spins alone, and a site's is that within a sphere whose radius is about 0.4 of its atom's shortest bond.", "Without a U, the gap in r²SCAN+rVV10 of a compound with moments on an open d shell can be several times too narrow."], "caution": "Some of these results are doubtful; see the notes after them.", "values": {"magnetic_order": "antiferromagnetic", "kind_of_order_is_decided_in_this_method": true, "net_moment_μB_per_formula_unit": 0.0, "site_moments_μB": {"Mn": [4.15, -4.15]}, "list_of_orders": [{"order": "spins opposed in all of the Mn–Mn pairs at 4.74 Å, all at 5.49 Å, none at 6.56 Å and all at 8.34 Å", "energy_meV_per_magnetic_atom": -2.0}, {"order": "the ground state's order (spins opposed in all of the Mn–Mn pairs at 4.74 Å, all at 5.49 Å, all at 6.56 Å and all at 8.34 Å)", "energy_meV_per_magnetic_atom": -2.0}, {"order": "spins opposed in all of the Mn–Mn pairs at 4.74 Å, none at 5.49 Å, none at 6.56 Å and none at 8.34 Å", "energy_meV_per_magnetic_atom": -2.0}, {"order": "spins opposed in all of the Mn–Mn pairs at 4.74 Å, none at 5.49 Å, all at 6.56 Å and none at 8.34 Å", "energy_meV_per_magnetic_atom": -1.9}, {"order": "parallel spins", "energy_meV_per_magnetic_atom": 0}]}, "structure": {"cell": {"a": 8.728, "b": 9.268, "c": 9.59, "alpha": 108.76, "beta": 109.89, "gamma": 105.22}, "sites": [["Mn", "2i", 0.1215, 0.2981, 0.4875], ["C", "2i", 0.0669, 0.6093, 0.1694], ["C", "2i", 0.1167, 0.4831, 0.9341], ["C", "2i", 0.1306, 0.7067, 0.3525], ["C", "2i", 0.1437, 0.2628, 0.1578], ["C", "2i", 0.182, 0.5913, 0.0999], ["C", "2i", 0.2367, 0.671, 0.7198], ["C", "2i", 0.3205, 0.9466, 0.9438], ["C", "2i", 0.3775, 0.254, 0.3127], ["C", "2i", 0.3789, 0.8414, 0.8574], ["C", "2i", 0.3798, 0.1163, 0.6385], ["C", "2i", 0.4352, 0.1002, 0.0819], ["C", "2i", 0.4901, 0.6193, 0.2465], ["O", "2i", 0.0023, 0.9835, 0.6838], ["O", "2i", 0.0218, 0.7627, 0.3886], ["O", "2i", 0.0766, 0.6534, 0.6683], ["O", "2i", 0.2745, 0.7239, 0.4536], ["O", "2i", 0.286, 0.5554, 0.6765], ["N", "2i", 0.1973, 0.1902, 0.0532], ["N", "2i", 0.2492, 0.3035, 0.3187], ["N", "2i", 0.3492, 0.1871, 0.1547], ["N", "2i", 0.3493, 0.2556, 0.6492], ["N", "2i", 0.3705, 0.6815, 0.1991], ["N", "2i", 0.4516, 0.8516, 0.2725], ["H", "2i", -0.0053, 0.0712, 0.6488], ["H", "2i", 0.0274, 0.2892, 0.1194], ["H", "2i", 0.0673, 0.0456, 0.8047], ["H", "2i", 0.208, 0.4719, 0.8821], ["H", "2i", 0.1785, 0.9034, 0.9035], ["H", "2i", 0.276, -0.0096, 0.568], ["H", "2i", 0.4588, 0.4879, 0.2061], ["H", "2i", 0.4895, 0.2633, 0.4147]], "relaxed_in": "r²SCAN+rVV10", "starting_structure": "a measured one from the Crystallography Open Database"}, "ground_state": {"method": "r²SCAN+rVV10", "program": "dft", "energy_above_hull_meV_per_atom": 229}, "notes_on_the_results": {"notes": ["By their coarse meshes of k-points, the list's energies can be several meV off.", "Spins are opposed in all of the Mn–Mn pairs at 4.74 Å and in all at 5.49 Å. The spins form alternating (010) layers, 3.2 to 4.8 Å apart.", "This is the lowest state found from 16 collinear starts. The list's distances and energies, per Mn, are from rougher runs with fewer k-points, on the structure relaxed from parallel spins. With the full k-points, and relaxed only where that promised a gain, this state lies 2.0 meV per Mn below parallel spins. Relaxing this order promised next to no gain, so its structure is the one to which the parallel start relaxed. The list leaves out further states, from −1.9 up."]}}